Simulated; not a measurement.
{"formula": "KAc2CuO5", "space_group": "P4/mbm", "property": "Bader charges", "method": {"name": "r²SCAN, with Bader's analysis of the density", "program": "our DFT code", "known_error": "In our tests on over 100 crystals, our DFT code's and VASP's mean charges of an element differed by 0.01 e in the median, and by about 0.3 e at most, in perchlorates, where our DFT code's match a calculation with all the electrons."}, "notes": ["Sites are numbered by element in the order of the structure's list, and are given only where an element's atoms differ by 0.05 e or more.", "A Bader charge is not an oxidation state: in a salt it's usually smaller, and in an alloy it also counts how the atoms share the space.", "Our own script averages the atoms' charges, and gives any maximum of the density on a bond between two like atoms of a non-metal or metalloid to those atoms.", "The values leave out spin–orbit coupling.", "The remaining notes are on the crystal's structure and ground state.", "In our tests on oxides and fluorides of Cu or Ag that is beyond divalent, the gap in r²SCAN was typically 45 to 65% narrower than HSE06's, which may itself be too wide."], "structure": {"cell": {"a": 7.135, "c": 5.725}, "sites": [["K", "2a", 0, 0, 0], ["Cu", "2d", 0, 0.5, 0], ["Ac", "4h", 0.182, 0.682, 0.5], ["O", "2b", 0, 0, 0.5], ["O", "8k", 0.3748, 0.8748, 0.2318]], "relaxed_in": "r²SCAN", "starting_structure": "a calculated one from the Alexandria database"}, "values": {"mean_charges_e": {"K": 0.84, "Cu": 1.18, "Ac": 2.23, "O": -1.3}, "charges_of_unlike_sites_e": {"O1": -1.47, "O2": -1.25}, "mean_basin_volumes_Å3": {"K": 19.2, "Cu": 12.1, "Ac": 20.7, "O": 14.6}}, "ground_state": {"method": "r²SCAN", "program": "our DFT code", "energy_above_hull_meV_per_atom": 7, "magnetic_order": "none"}, "run_times": {"this_property": ["Our DFT code, r²SCAN single point with Bader charges (18 atoms, 128 k-points): 83 s on 4 vCPUs (Intel Xeon)."]}}